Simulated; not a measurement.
{"formula": "Hf5Co4Pd", "space_group": "P4/mmm", "property": "magnetic ground state among collinear orders", "method": {"name": "r²SCAN", "program": "dft", "known_error": "On metals of V to Ni other than oxides and halides in our tests, it told rightly whether a magnet has a net moment or is an antiferromagnet in 82 of 96, made strong magnets' net moments 14% too large on average, and gave moments to 13 of 22 that have no magnetic order. Its competing phases and elements may have used any of our builds. Put on one zero, their energies agreed within 0.13 meV per atom in nine of ten, but about one magnetic run in fifty ended in another state."}, "notes": ["The moments are spins alone, and a site's is that within a sphere whose radius is about 0.4 of its atom's shortest bond.", "A label such as Hf1 counts that element's sites, in the structure's order.", "The values with spin–orbit coupling rest on a further run, with no atom moved and the spins started along c. All the others leave it out.", "r²SCAN puts the magnetic metals Cr, Fe and Co too low in energy beside many of their compounds, so one that has been made can seem unstable, most of all where that element is among its competing phases.", "Plain r²SCAN's moments in the antiferromagnetic metals that we tested were about right where the measured ones are large, but 1 to 2 μB too high where those are about 2 μB or less. Plain r²SCAN also gives moments, small or large, to many metals that have no magnetic order."], "caution": "Some of these results are doubtful; see the notes after them.", "structure": {"cell": {"a": 3.178, "c": 16.212}, "sites": [["Hf", "1a", 0, 0, 0], ["Hf", "2g", 0, 0, 0.1949], ["Hf", "2g", 0, 0, 0.3903], ["Co", "2h", 0.5, 0.5, 0.0979], ["Co", "2h", 0.5, 0.5, 0.2932], ["Pd", "1d", 0.5, 0.5, 0.5]], "relaxed_in": "r²SCAN", "starting_structure": "a calculated one from the Alexandria database"}, "values": {"magnetic_order": "antiferromagnetic", "kind_of_order_is_decided_in_this_method": true, "net_moment_μB_per_formula_unit": 0.0, "site_moments_μB": {"Hf1": [0.18, -0.18], "Hf2": [0.17, -0.17], "Hf3": [0.11, -0.11], "Co1": [1.45, -1.45], "Co2": [1.51, -1.51]}, "with_spin_orbit": {"sizes_of_spin_moments_μB": {"Hf": 0.15, "Co": 1.48}}, "without_it_on_the_same_k_points": {"sizes_of_spin_moments_μB": {"Hf": 0.15, "Co": 1.48}}, "list_of_orders": [{"order": "the ground state's order (spins opposed in none of the Co1–Co1 pairs at 3.17 Å, none of the Co1–Co2 pairs at 3.18 Å and all of the Co2–Co2 pairs at 6.70 Å)", "energy_meV_per_magnetic_atom": -7.0}, {"order": "parallel spins", "energy_meV_per_magnetic_atom": 0}, {"order": "spins opposed in none of the Co1–Co1 pairs at 3.17 Å, half of the Co1–Co2 pairs at 3.18 Å and all of the Co2–Co2 pairs at 6.70 Å", "energy_meV_per_magnetic_atom": 5.3}, {"order": "spins opposed in all of the Co1–Co1 pairs at 3.17 Å, none of the Co1–Co2 pairs at 3.18 Å and all of the Co2–Co2 pairs at 6.70 Å", "energy_meV_per_magnetic_atom": 130}]}, "ground_state": {"method": "r²SCAN", "program": "dft", "energy_above_hull_meV_per_atom": 22}, "notes_on_the_results": {"notes": ["By their coarse meshes of k-points, the list's energies can be several meV off.", "Spins are parallel out to 6.36 Å, and opposed in all of the Co2–Co2 pairs at 6.70 Å and in none of the Co1–Co2 pairs at 7.10 Å.", "This is the lowest state found from 28 collinear starts. The list's distances and energies, per Co, are from rougher runs with fewer k-points, on the structure relaxed from parallel spins. With the two compared states relaxed and with the full k-points, this state lies 7.6 meV per Co below parallel spins. The list leaves out further states, from +15.8 up."]}}